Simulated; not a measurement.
{"formula": "Sr2Pd3GaGe4", "space_group": "P-4m2", "property": "optical response and colour of a metal", "method": {"name": "r²SCAN", "program": "dft", "known_error": "In our tests on 21 metals, its reflectance near 633 nm missed the measured one by 4 percentage points in the median, but by 19 to 28 in copper, TiN and AuAl₂, and in an earlier test by 38 in VN."}, "notes": ["The spectrum is that of independent particles, without local fields or spin–orbit coupling. The free electrons' damping isn't calculated, but taken as 0.1 eV. The transitions between bands are smeared by 0.1 eV, and their lifetimes, which would smooth peaks and dips, are left out.", "A reflectance is a flat surface's at normal incidence, and the colour is that of its mirror reflection in daylight. They and ε are means over polarisations. The film is free-standing and has that mean ε, and the sunlight is AM1.5G. The sphere is far smaller than the wavelength, and a value for a range is a mean over photon energy.", "The lowest plasmon is taken as the first energy at which ε₁ rises through zero with an ε₂ under 2, or under 5 if that zero is sharp. The strongest peak of energy loss can lie far higher. Over 8 eV ε₁ often grazes zero, so the plasmon can be many eV wide, and another zero could have counted. Its energy hasn't been tested against measurement."], "values": {"unscreened_plasma_energy_of_free_electrons_eV": 4.82, "least_unscreened_plasma_energy_over_polarisations_eV": 3.16, "polarisation_of_plasmon_and_onset": "across c", "lowest_plasmon_eV": 13.18, "interband_onset_eV": null, "reflectance_percent": {"450 nm": 45, "550 nm": 57, "633 nm": 61, "650 nm": 61}, "permittivity_at_633_nm": {"ε1": -7.6, "ε2": 15}, "interband_ε2": {"0.5 eV": 79, "0.75 eV": 47, "1 eV": 27, "1.25 eV": 22, "1.5 eV": 18, "2 eV": 14, "3 eV": 6.6, "5 eV": 7.9}, "plasmonic_quality_−ε1/ε2_at_633_nm": 0.52, "colour_CIELAB": {"L*": 80, "a*": -1, "b*": 12, "C*": 12}, "sunlight_absorbed_by_an_opaque_piece_percent": 37, "daylight_through_a_10_nm_film_percent": 35, "width_of_hyperbolic_range_eV": 0.0, "absorption_of_a_small_sphere_in_water_um2_per_um3": {"400 to 700 nm": 26, "700 to 1350 nm": 6.0}, "mean_interband_ε2_from_800_to_2500_nm": 36}, "structure": {"cell": {"a": 4.338, "c": 10.603}, "sites": [["Sr", "2g", 0, 0.5, 0.2529], ["Pd", "1a", 0, 0, 0], ["Pd", "2g", 0, 0.5, 0.6249], ["Ga", "1b", 0.5, 0.5, 0], ["Ge", "1c", 0.5, 0.5, 0.5], ["Ge", "1d", 0, 0, 0.5], ["Ge", "2g", 0, 0.5, 0.8626]], "relaxed_in": "r²SCAN", "starting_structure": "a calculated one from the Alexandria database"}, "ground_state": {"method": "r²SCAN", "program": "dft", "energy_above_hull_meV_per_atom": 32, "magnetic_order": "none"}, "notes_on_the_results": {"notes": ["The free electrons' plasma energy is 4.82 eV (5.5 across c and 3.2 along c). The plasmon is given for light polarised across c, where the crystal conducts best. That polarisation's ε₁ first rises through zero at 3.44 eV, but with an ε₂ of 6.4 that is too damped to count as a plasmon. The lowest zero that is sharp, or has little loss, is the plasmon at 13.18 eV.", "Up to 8 eV, the mean ε₂ of the transitions between bands has a local peak of 8.5 at 4.1 eV. For light polarised across c, the ε₂ of the transitions between bands is already over 1 at 0.3 eV, the lowest energy that is looked at, so no onset is given. A clear window, in which it stays under 1 just above the plasmon, is looked for only where the plasmon lies under 5 eV.", "The absorption of a small sphere of it in water has no strong, clear peak between 0.5 and 5 eV, but rises to 63 μm² per μm³ by 5 eV. The sphere's plasmon needs ε₁ near −3.5 and a small ε₂.", "From 2.64 eV to 3.43 eV, ε₁ is negative for one polarisation and positive for another, and that is the widest of several such stretches. But to count as hyperbolic it has to be larger in size than ε₂ in both, and no such range is 0.05 eV wide. Within that stretch it comes nearest at 2.93 eV, where ε is −3.0 + 7.0i across c and 2.7 + 6.3i along c."]}, "run_times": {"this_property": ["r²SCAN single point with independent-particle optics (10 atoms, 294 k-points, 147-point k-mesh for the optics, 157 bands, k·p interpolation between the k-points): 1.9 min on 4 vCPUs (AMD EPYC)."]}}